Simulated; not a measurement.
{"formula": "CeO2", "space_group": "Fm-3m", "property": "the elastic constants, and the bulk, shear and Young's moduli", "method": {"name": "small strains, starting from the crystal as relaxed in rev-vdW-DF2", "program": "VASP 6.6.1", "run_in": "rev-vdW-DF2", "as_run": ["VASP strained the relaxed crystal, in rev-vdW-DF2."], "in_general": "The cell is strained slightly along each independent direction, its atoms are relaxed, and the elastic constants are read from the stresses, in the ground state's own method and magnetic order. The moduli are Hill's means for a dense polycrystal at 0 K. They say how a perfect crystal gives at first, and nothing of when it yields or breaks. Our DFT code, VASP or ABINIT gives the forces and stresses, and our own scripts fit the constants to them. Outside our DFT code they also relax the atoms, and they correct VASP's stress for its cutoff."}, "notes": ["VASP strained the relaxed crystal, in rev-vdW-DF2."], "values": {"bulk_modulus_in_GPa": 181, "shear_modulus_in_GPa": 76, "Young's_modulus_in_GPa": 200}, "structure": {"cell": {"a": 5.443}, "sites": [["Ce", "4a", 0, 0, 0], ["O", "8c", 0.25, 0.25, 0.25]], "relaxed_in": "rev-vdW-DF2", "starting_structure": "a measured one from the Crystallography Open Database"}, "notes_on_the_results": {"notes": ["Elastic constants in GPa (atoms relaxed under strains of about 1%): C₁₁ = 339, C₁₂ = 102, C₄₄ = 56.1.", "A polycrystal, by Hill's mean: bulk modulus 181 GPa, shear modulus 76.0 GPa, Young's modulus 200 GPa, Poisson's ratio 0.32."]}, "run_times": {"this_calculation": ["The learned potential PET-OMat, finite-difference Hessian to precondition DFT's relaxation, 2 runs (3 atoms): 8 to 9 s each on 4 vCPUs (AMD EPYC).", "VASP, rev-vdW-DF2 relaxation in a fixed cell for the elastic constants, 2 runs (3 atoms, 432 k-points, 2 steps): 44 s each on 16 vCPUs (Intel Xeon).", "Together these used 25 vCPU-minutes."]}}